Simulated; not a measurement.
{"formula": "NiRhBO5", "space_group": "P-1", "property": "phonon spectrum", "method": {"name": "harmonic phonons by finite displacements in r²SCAN+U", "program": "The DFT code for the forces and phonopy 4.13 for the interpolation, with our own scripts for the force constants and sums", "known_error": "In our tests on crystals that r²SCAN makes magnetic metals, the highest optical frequency at Γ, without any longitudinal shift, was typically 4% from the measured one and at worst 19% (12 crystals), but it gave a stable ferromagnet (hcp Co) a large imaginary mode in two programs."}, "notes": ["The force constants are from frozen waves at 8 distinct wavevectors, on a superlattice that is at least 9 Å across.", "The electrons are smeared by 0.15 eV, which weakens any anomaly that comes from the Fermi surface.", "On a superlattice under 10 Å across the displacements may be off by 5% or more, since it has few of the long waves on which they rest.", "The sums over the modes are given whether or not the crystal survives to each temperature, and leave out anharmonicity, thermal expansion, the electrons' part and the spins' part.", "The forces are those of its calculated ferrimagnetic order at 0 K.", "The k-points can move a metal's low modes far: in our tests a denser mesh raised one by half in one metal, and made a large imaginary one real in another.", "An instability that the Fermi surface causes between the calculated wavevectors could be missed, as could a weak one to a uniform strain.", "The Debye temperature is that of a Debye spectrum with the same mean frequency, and can lie far from the usual one, which rests on the sound waves.", "The dispersion's lines are in the reciprocal axes of the conventional cell, and run from Γ up to the wave that doubles the primitive cell. A point with * is interpolated, which is least sure for the lowest branches, and can make a real mode imaginary. On a superlattice under 10 Å across, a low mode with * can be off by half or more, as one was in our test of HfVGe.", "Wavevectors q are in the reciprocal axes of the conventional cell.", "The remaining notes are on the crystal's structure and ground state.", "r²SCAN+U can choose the wrong magnetic order, or give one to a crystal that really has none.", "With a U, an order of the d orbitals can distort a crystal far more than it really does."], "caution": "Some of these results are doubtful; see the notes after them.", "structure": {"cell": {"a": 4.935, "b": 5.168, "c": 6.849, "alpha": 106.57, "beta": 101.43, "gamma": 108.44}, "sites": [["Ni", "2i", 0.3502, 0.7093, 0.2974], ["Rh", "1a", 0, 0, 0], ["Rh", "1b", 0, 0, 0.5], ["B", "2i", 0.3024, 0.6819, 0.7427], ["O", "2i", 0.0289, 0.6486, 0.8072], ["O", "2i", 0.0819, 0.8953, 0.2369], ["O", "2i", 0.3125, 0.4029, 0.6191], ["O", "2i", 0.3279, 0.8704, 0.6089], ["O", "2i", 0.4385, 0.201, 0.0607]], "relaxed_in": "r²SCAN+U (U = 2.4 eV on Ni)", "starting_structure": "a calculated one from the Alexandria database"}, "values": {"has_imaginary_modes": false, "highest_frequency_cm-1": 887, "optical_frequencies_at_gamma_cm-1": [130, 151, 163, 188, 200, 213, 218, 227, 243, 262, 294, 300, 325, 338, 339, 353, 371, 373, 385, 409, 433, 437, 451, 488, 524, 530, 537, 573, 595, 612, 619, 645, 655, 658, 680, 706, 729, 733, 769, 813, 829, 836, 865, 865, 883], "frequencies_at_zone_boundary_cm-1": {"q = (0, 0, 1/2)": [79, 105, 109, 116, 138, 165, 176, 179, 211, 236, 248, 249, 257, 275, 307, 315, 323, 335, 348, 369, 373, 378, 428, 436, 436, 444, 501, 518, 524, 544, 561, 599, 615, 616, 641, 650, 661, 681, 717, 733, 742, 752, 818, 833, 836, 853, 861, 881], "q = (0, 1/2, 0)": [86, 112, 128, 145, 146, 170, 190, 212, 218, 225, 240, 263, 281, 287, 296, 307, 332, 342, 356, 363, 371, 379, 399, 422, 426, 467, 515, 527, 533, 570, 574, 600, 610, 628, 647, 647, 653, 668, 720, 724, 735, 760, 820, 825, 839, 856, 868, 883], "q = (1/2, 0, 0)": [111, 128, 142, 142, 152, 180, 194, 209, 217, 224, 231, 245, 253, 272, 285, 296, 322, 324, 334, 368, 384, 395, 401, 414, 424, 472, 505, 523, 535, 560, 569, 605, 612, 632, 647, 661, 664, 677, 712, 738, 750, 754, 828, 828, 843, 846, 868, 884], "q = (1/2, 1/2, 1/2)": [113, 141, 150, 155, 177, 184, 202, 212, 224, 227, 248, 252, 279, 286, 286, 304, 319, 354, 355, 380, 388, 404, 406, 409, 441, 451, 494, 515, 556, 566, 591, 594, 600, 603, 644, 658, 667, 675, 725, 727, 741, 771, 823, 828, 843, 846, 866, 883], "q = (0, 1/2, 1/2)": [115, 123, 125, 138, 165, 182, 185, 198, 221, 237, 244, 247, 270, 298, 302, 318, 320, 339, 346, 355, 371, 389, 414, 423, 438, 444, 509, 521, 532, 571, 590, 598, 601, 612, 648, 650, 660, 662, 729, 730, 738, 747, 819, 827, 831, 857, 869, 882], "q = (1/2, 0, 1/2)": [116, 123, 140, 146, 175, 180, 190, 191, 223, 233, 241, 250, 265, 266, 278, 298, 315, 328, 354, 362, 383, 386, 398, 415, 429, 457, 495, 525, 552, 558, 568, 597, 612, 626, 653, 657, 662, 680, 724, 737, 749, 758, 821, 828, 836, 850, 864, 882], "q = (1/2, 1/2, 0)": [125, 134, 135, 159, 176, 185, 195, 205, 215, 236, 249, 250, 263, 282, 293, 311, 326, 335, 347, 386, 397, 400, 402, 423, 444, 450, 489, 520, 547, 568, 569, 589, 624, 628, 646, 654, 658, 682, 728, 732, 744, 750, 825, 837, 838, 852, 867, 880]}, "dispersion_cm-1": {"(ζ, 0, 0)": {"ζ = 0": [0, 0, 0, 130, 151, 163, 188, 200, 213, 218, 227, 243, 262, 294, 300, 325, 338, 339, 353, 371, 373, 385, 409, 433, 437, 451, 488, 524, 530, 537, 573, 595, 612, 619, 645, 655, 658, 680, 706, 729, 733, 769, 813, 829, 836, 865, 865, 883], "ζ = 1/4*": [66, 84, 129, 145, 153, 160, 185, 194, 211, 215, 237, 246, 263, 271, 289, 318, 320, 348, 356, 370, 378, 390, 405, 410, 436, 459, 498, 522, 534, 548, 572, 599, 612, 626, 648, 652, 663, 677, 710, 735, 739, 765, 820, 825, 845, 850, 869, 882], "ζ = 1/2": [111, 128, 142, 142, 152, 180, 194, 209, 217, 224, 231, 245, 253, 272, 285, 296, 322, 324, 334, 368, 384, 395, 401, 414, 424, 472, 505, 523, 535, 560, 569, 605, 612, 632, 647, 661, 664, 677, 712, 738, 750, 754, 828, 828, 843, 846, 868, 884]}, "(0, ζ, 0)": {"ζ = 0": [0, 0, 0, 130, 151, 163, 188, 200, 213, 218, 227, 243, 262, 294, 300, 325, 338, 339, 353, 371, 373, 385, 409, 433, 437, 451, 488, 524, 530, 537, 573, 595, 612, 619, 645, 655, 658, 680, 706, 729, 733, 769, 813, 829, 836, 865, 865, 883], "ζ = 1/4*": [61, 78, 133, 146, 152, 160, 163, 194, 215, 221, 231, 264, 272, 285, 299, 324, 328, 340, 358, 366, 378, 381, 408, 420, 430, 456, 509, 525, 530, 550, 575, 601, 612, 617, 643, 652, 663, 672, 713, 727, 736, 765, 815, 828, 835, 859, 867, 884], "ζ = 1/2": [86, 112, 128, 145, 146, 170, 190, 212, 218, 225, 240, 263, 281, 287, 296, 307, 332, 342, 356, 363, 371, 379, 399, 422, 426, 467, 515, 527, 533, 570, 574, 600, 610, 628, 647, 647, 653, 668, 720, 724, 735, 760, 820, 825, 839, 856, 868, 883]}, "(0, 0, ζ)": {"ζ = 0": [0, 0, 0, 130, 151, 163, 188, 200, 213, 218, 227, 243, 262, 294, 300, 325, 338, 339, 353, 371, 373, 385, 409, 433, 437, 451, 488, 524, 530, 537, 573, 595, 612, 619, 645, 655, 658, 680, 706, 729, 733, 769, 813, 829, 836, 865, 865, 883], "ζ = 1/4*": [53, 55, 89, 122, 143, 167, 180, 190, 206, 228, 241, 247, 261, 286, 304, 321, 333, 336, 353, 368, 372, 381, 420, 432, 438, 448, 494, 523, 525, 541, 567, 597, 614, 618, 642, 651, 661, 680, 711, 730, 736, 763, 815, 831, 836, 859, 864, 882], "ζ = 1/2": [79, 105, 109, 116, 138, 165, 176, 179, 211, 236, 248, 249, 257, 275, 307, 315, 323, 335, 348, 369, 373, 378, 428, 436, 436, 444, 501, 518, 524, 544, 561, 599, 615, 616, 641, 650, 661, 681, 717, 733, 742, 752, 818, 833, 836, 853, 861, 881]}}, "density_of_states": {"bin_width_cm-1": 50, "percent_of_modes": [0, 1, 7, 7, 8, 8, 7, 8, 7, 3, 5, 6, 7, 6, 6, 2, 7, 6]}, "mean_frequency_cm-1": 466, "mean_frequency_by_element_cm-1": {"Ni": 221, "Rh": 267, "B": 717, "O": 504}, "debye_temperature_of_the_mean_frequency_K": 894, "widest_gap_cm-1": 39, "branch_groups": [{"branches": 26, "range_cm-1": [0, 472], "kinetic_energy_percent": {"O": 53, "Ni": 22, "Rh": 21}}, {"branches": 12, "range_cm-1": [488, 682], "kinetic_energy_percent": {"O": 89}}, {"branches": 4, "range_cm-1": [706, 771], "kinetic_energy_percent": {"O": 71, "B": 26}}, {"branches": 6, "range_cm-1": [810, 887], "kinetic_energy_percent": {"B": 55, "O": 44}}], "zero_point_energy_meV_per_atom": 86.6, "vibrational_free_energy_meV_per_atom": {"50 K": 87, "100 K": 86, "200 K": 80, "298 K": 69, "600 K": 3, "1000 K": -138}, "vibrational_entropy_J_per_K_mol_atoms": {"50 K": 0.5, "100 K": 2.5, "200 K": 8.2, "298 K": 13.9, "600 K": 27.7, "1000 K": 39.4}, "isochoric_heat_capacity_J_per_K_mol_atoms": {"50 K": 1.3, "100 K": 5.1, "200 K": 11.9, "298 K": 16.5, "600 K": 22.1, "1000 K": 23.8}, "isochoric_specific_heat_at_298_K_J_per_g_K": 0.523, "mean_on_site_force_constant_N_per_m": {"Ni": 210, "Rh": 566, "B": 352, "O": 277}, "rms_displacement_along_one_axis_at_298_K_Å": {"Ni": 0.069, "Rh": 0.05, "B": 0.065, "O": 0.07}, "rms_displacement_along_one_axis_at_0_K_Å": {"Ni": 0.04, "Rh": 0.029, "B": 0.051, "O": 0.051}, "rms_displacement_by_axis_at_298_K_Å": {"Ni": {"a": 0.06, "b": 0.066, "c": 0.082}, "Rh": {"a": 0.049, "b": 0.051, "c": 0.05}, "B": {"a": 0.062, "b": 0.063, "c": 0.069}, "O": {"a": 0.066, "b": 0.071, "c": 0.073}}}, "ground_state": {"method": "r²SCAN+U", "program": "dft", "energy_above_hull_meV_per_atom": 146, "magnetic_order": "ferrimagnetic"}, "notes_on_the_results": {"notes": ["The zone's boundary is listed only where a wave doubles the cell. The softest mode there has 43% of its kinetic energy on Ni, 33% on O and 20% on Rh. Ni moves furthest.", "It's calculated as a metal, without LO–TO splitting, so if the real crystal has a gap, the top of each band of modes may be too low.", "Its d or f orbitals are ordered, and how its modes split depends on which of their states the search found.", "The remaining notes are on the crystal's structure and ground state.", "The crystal's relaxation moved far from the starting structure.", "The crystal's relaxation began in space group C2/c with 16 atoms in the primitive cell, and didn't keep that symmetry.", "The crystal comes out as a metal with its U, which suits insulators: a U favours moments, and an order of charges or orbitals that would open a gap can be missed.", "The ground state leaves out spin–orbit coupling, which is strong on Rh, and can change or remove the moments, and with them the order and any gap."]}, "run_times": {"this_property": ["r²SCAN+U single point, 232 runs (spin-polarised): from 24 s (16 atoms, 384 k-points) to 6.2 min (32 atoms, 192 k-points) on 16 vCPUs, summing to 9.2 h.", "phonopy, phonon spectrum and thermal properties from given force constants (16 atoms): 2 s on 4 vCPUs (AMD EPYC).", "phonopy, phonon density of states from given force constants (16 atoms): 1 s on 4 vCPUs (AMD EPYC).", "phonopy, phonon dispersion from given force constants (16 atoms): 1 s on 4 vCPUs (AMD EPYC).", "Together these used 147 vCPU-hours."]}}